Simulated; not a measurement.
{"formula": "Sr2MnRh4Ge3", "space_group": "P-4m2", "property": "Bader charges", "method": {"name": "r²SCAN, with Bader's analysis of the density", "program": "our DFT code", "known_error": "In our tests on over 100 crystals, our DFT code's and VASP's mean charges of an element differed by 0.01 e in the median, and by about 0.3 e at most, in perchlorates, where our DFT code's match a calculation with all the electrons."}, "notes": ["Sites are numbered by element in the order of the structure's list, and are given only where an element's atoms differ by 0.05 e or more.", "A Bader charge is not an oxidation state: in a salt it's usually smaller, and in an alloy it also counts how the atoms share the space.", "Our own script averages the atoms' charges, and gives any maximum of the density on a bond between two like atoms of a non-metal or metalloid to those atoms.", "Electrons between the atoms, as in an electride, count as an atom's unless the density has a maximum there.", "The remaining notes are on the crystal's structure and ground state.", "r²SCAN can give a metal moments that are too large, or that the real one lacks, and can choose the wrong order."], "structure": {"cell": {"a": 4.25, "c": 10.351}, "sites": [["Sr", "2g", 0, 0.5, 0.2511], ["Mn", "1a", 0, 0, 0], ["Rh", "1c", 0.5, 0.5, 0.5], ["Rh", "1d", 0, 0, 0.5], ["Rh", "2g", 0, 0.5, 0.8691], ["Ge", "1b", 0.5, 0.5, 0], ["Ge", "2g", 0, 0.5, 0.6233]], "relaxed_in": "r²SCAN", "starting_structure": "a calculated one from the Alexandria database"}, "values": {"mean_charges_e": {"Sr": 1.39, "Mn": 0.67, "Rh": -0.85, "Ge": -0.02}, "charges_of_unlike_sites_e": {"Rh1": -0.62, "Rh2": -0.61, "Rh3": -1.08}, "mean_basin_volumes_Å3": {"Sr": 17.3, "Mn": 13.4, "Rh": 21.5, "Ge": 17.7}}, "ground_state": {"method": "r²SCAN", "program": "our DFT code", "energy_above_hull_meV_per_atom": 12, "magnetic_order": "antiferromagnetic"}, "run_times": {"this_property": ["Our DFT code, r²SCAN single point with Bader charges (20 atoms, 256 k-points, spin-polarised): 1.9 min on 16 vCPUs (AMD EPYC)."]}}